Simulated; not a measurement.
{"formula": "SnP2Se6", "space_group": "R3", "property": "one free layer's structure and bands, and the energy to peel it off the crystal", "method": {"name": "r²SCAN+rVV10, with HSE06 for the gap that is marked so", "program": "dft", "known_error": "In our tests its exfoliation energies lay within the wide scatter of measurements for three crystals and 35% under the one measurement for a fourth, the gaps of 11 monolayers were on average a fifth narrower than tunnelling spectra give on a substrate (which itself narrows them), and the ionisation energies of three dichalcogenides were within 0.15 eV of the usual values on a substrate, so that with the narrow gaps their affinities came out 0.4 to 0.6 eV too large, while wide-gap BN's ionisation energy was 1.5 eV too small. Those tests were all without HSE06."}, "notes": ["The layer's other figures leave out spin–orbit coupling.", "The shortest contact between the crystal's layers is Se–Se.", "The layer was relaxed with about 14 Å of vacuum between its images, keeping its symmetry, and wasn't tested for distortions or unstable vibrations. Its cell is converged to about 0.3% by its stress, with any steps made between relaxations in fixed cells.", "The space group and the ground state are the bulk crystal's, as are the sizes of the errors in the later notes, though their warnings about the method hold for the layer too."], "caution": "Some of these results are doubtful; see the notes after them.", "values": {"exfoliation_energy_meV_per_Å2": 16.8, "exfoliation_energy_meV_per_atom": 65, "layer_band_gap_eV": 1.13, "layer_gap_is_direct": null, "layer_least_direct_gap_eV": 1.22, "layer_least_direct_gap_at": "K", "layer_band_gap_hse06_eV": 1.6, "layer_band_gap_with_spin_orbit_eV": 1.12, "layer_ionisation_energy_eV": 5.95, "layer_electron_affinity_eV": 4.82, "layer_magnetic_order": "none", "layer_thickness_between_outermost_nuclei_Å": 3.46, "layer_strain_when_freed_percent": 0.2, "layer_spacing_in_the_crystal_Å": 6.69, "shortest_contact_between_layers_Å": 3.86}, "structure": {"free_layer": {"layer_group_in_its_standard_setting": "p312", "cell": {"a": 6.372, "b": 6.372, "gamma": 120.0}, "columns": ["element", "x", "y", "height_Å"], "atoms": [["Sn", 0.0, 0.0, 0.0], ["P", 0.3333, 0.6667, -1.118], ["P", 0.3333, 0.6667, 1.118], ["Se", 0.0075, 0.6741, -1.73], ["Se", 0.3259, 0.3334, -1.73], ["Se", 0.6666, 0.9925, -1.73], ["Se", 0.0075, 0.3334, 1.73], ["Se", 0.3259, 0.9925, 1.73], ["Se", 0.6666, 0.6741, 1.73]], "relaxed_in": "r²SCAN+rVV10"}, "bulk_crystal": {"cell": {"a": 6.359, "c": 20.079}, "sites": [["Sn", "3a", 0, 0, 0], ["P", "3a", 0, 0, 0.2758], ["P", "3a", 0, 0, 0.3876], ["Se", "9b", 0.0018, 0.6614, 0.5796], ["Se", "9b", 0.0036, 0.3362, 0.0852]], "relaxed_in": "r²SCAN+rVV10", "starting_structure": "a calculated one, made by putting other elements into a structure from the Materials Project or the Crystallography Open Database and relaxing it with the learned potential PET-OMat"}}, "ground_state": {"method": "r²SCAN+rVV10", "program": "dft", "energy_above_hull_meV_per_atom": 0, "magnetic_order": "none"}, "notes_on_the_results": {"notes": ["The layer's gap comes out indirect, with its valence top at K and its conduction bottom at Γ, but by under 0.1 eV, too little for the method to settle.", "In HSE06, by the DFT code, at the same positions and without spin–orbit coupling, the layer's gap is 1.60 eV, indirect by 0.12 eV. The crystal's gap in HSE06 is 1.35 eV.", "In the DFT code's r²SCAN+rVV10, the layer's gap is 1.12 eV with spin–orbit coupling and 1.13 eV without.", "The remaining notes are on the crystal's structure and ground state.", "At its size, the gap in r²SCAN+rVV10 is typically 20 to 40% too narrow, by our tests, and can be under half the real one."]}, "run_times": {"this_property": ["r²SCAN+rVV10 single point, 7 runs (9 atoms): from 7 s (16 k-points, cell with vacuum) to 31 s (150 k-points) on 4 vCPUs (AMD EPYC), summing to 2.0 min.", "r²SCAN+rVV10 single point, 3 runs (9 atoms, 150 k-points): 13 to 16 s each on 16 vCPUs (AMD EPYC), summing to 44 s.", "r²SCAN+rVV10 relaxation in a fixed cell, 3 runs (9 atoms, 25 k-points, cell with vacuum): from 7 s to 12 s (both of those: 5 steps) on 16 vCPUs (AMD EPYC), summing to 28 s.", "r²SCAN+rVV10 single point with band energies, 4 runs (9 atoms, 16 k-points, cell with vacuum): from 18 s (bands at 18 k-points) to 29 s (bands at 17 k-points) on 4 vCPUs (AMD EPYC), summing to 88 s.", "HSE06 single point with band energies (9 atoms, 48 k-points, bands at 5 k-points): 50 s on 32 vCPUs (AMD EPYC).", "HSE06 single point with band energies (9 atoms, 81 k-points, bands at 4 k-points): 45 s on 16 vCPUs (AMD EPYC).", "r²SCAN+rVV10+SOC single point with band energies (9 atoms, 12 k-points, bands at 9 k-points, cell with vacuum): 20 s on 16 vCPUs (AMD EPYC).", "Together these used 77 vCPU-minutes."]}}